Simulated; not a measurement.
{"formula": "MgFeRhO4", "space_group": "P4_122", "property": "band gap", "method": {"name": "HSE06, without phonons or spin–orbit coupling", "program": "dft", "known_error": "In our tests on 44 magnetic insulators of 3d metals, HSE06 missed the measured gap, mostly an edge of absorption, by 0.7 eV on average, and was usually too wide."}, "notes": ["Excitations within a partly filled d shell can absorb light far below this gap.", "The remaining notes are on the crystal's structure and ground state.", "r²SCAN+U can choose the wrong magnetic order, or give one to a crystal that really has none."], "values": {"band_gap_eV": 2.61, "gap_type": "direct", "valence_top_at": "M", "conduction_bottom_at": "M", "least_direct_gap_eV": 2.61, "sizes_of_the_largest_moments_within_atomic_spheres_μB": {"Fe": 3.83, "O": 0.15}}, "structure": {"cell": {"a": 5.952, "c": 8.44}, "sites": [["Mg", "4a", 0, 0.2451, 0], ["Fe", "4c", 0.2516, 0.2516, 0.375], ["Rh", "4b", 0.5, 0.2453, 0], ["O", "8d", 0.0089, 0.2531, 0.7544], ["O", "8d", 0.2523, 0.4859, 0.9916]], "relaxed_in": "r²SCAN+U (U = 2.5 eV on Fe)", "starting_structure": "a calculated one from the Open Quantum Materials Database"}, "ground_state": {"method": "r²SCAN+U", "program": "dft", "energy_above_hull_meV_per_atom": 0, "band_gap_eV": 1.34, "magnetic_order": "antiferromagnetic"}, "run_times": {"this_property": ["HSE06 single point (28 atoms, 32 k-points, spin-polarised): 76 s on 16 vCPUs (AMD EPYC)."]}}